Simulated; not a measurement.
{"formula": "Y2Co2GeSiC", "space_group": "Cm", "property": "magnetic ground state among collinear orders", "method": {"name": "r²SCAN", "program": "dft", "known_error": "On metals of V to Ni other than oxides and halides in our tests, it told rightly whether a magnet has a net moment or is an antiferromagnet in 82 of 96, made strong magnets' net moments 14% too large on average, and gave moments to 13 of 22 that have no magnetic order. Its competing phases and elements may have used any of our builds. Put on one zero, their energies agreed within 0.13 meV per atom in nine of ten, but about one magnetic run in fifty ended in another state."}, "notes": ["The moments are spins alone, and a site's is that within a sphere whose radius is about 0.4 of its atom's shortest bond.", "A label such as Co1 counts that element's sites, in the structure's order.", "r²SCAN puts the magnetic metals Cr, Fe and Co too low in energy beside many of their compounds, so one that has been made can seem unstable, most of all where that element is among its competing phases.", "Plain r²SCAN's moments in the antiferromagnetic metals that we tested were about right where the measured ones are large, but 1 to 2 μB too high where those are about 2 μB or less. Plain r²SCAN also gives moments, small or large, to many metals that have no magnetic order."], "caution": "Some of these results are doubtful; see the notes after them.", "structure": {"cell": {"a": 10.654, "b": 3.904, "c": 6.812, "beta": 129.33}, "sites": [["Y", "2a", 0, 0, 0], ["Y", "2a", 0.121, 0, 0.5901], ["Co", "2a", 0.362, 0, 0.2011], ["Co", "2a", 0.7522, 0, 0.3733], ["Ge", "2a", 0.4033, 0, 0.5919], ["Si", "2a", 0.724, 0, 0.0076], ["C", "2a", 0.5586, 0, 0.2918]], "relaxed_in": "r²SCAN", "starting_structure": "a calculated one from the Open Quantum Materials Database"}, "values": {"magnetic_order": "antiferromagnetic", "kind_of_order_is_decided_in_this_method": true, "net_moment_μB_per_formula_unit": 0.0, "site_moments_μB": {"Co1": [0.65, -0.65], "Co2": [0.69, -0.69]}, "list_of_orders": [{"order": "the ground state's order (spins opposed in none of the Co1–Co2 pairs at 2.87 Å, all at 3.51 Å, all at 5.24 Å and none at 5.27 Å)", "energy_meV_per_magnetic_atom": -13.5}, {"order": "spins opposed in half of the Co1–Co2 pairs at 2.87 Å, all at 3.51 Å, none at 5.24 Å and none at 5.27 Å", "energy_meV_per_magnetic_atom": -12.0}, {"order": "spins opposed in half of the Co1–Co2 pairs at 2.87 Å, all at 3.51 Å, none at 5.24 Å and all at 5.27 Å", "energy_meV_per_magnetic_atom": -11.0}, {"order": "spins opposed in none of the Co1–Co2 pairs at 2.87 Å, all at 3.51 Å, all at 5.24 Å and all at 5.27 Å", "energy_meV_per_magnetic_atom": -9.5}, {"order": "parallel spins (0.2 μB on Co)", "energy_meV_per_magnetic_atom": 0}]}, "ground_state": {"method": "r²SCAN", "program": "dft", "energy_above_hull_meV_per_atom": 25}, "notes_on_the_results": {"notes": ["By their coarse meshes of k-points, the list's energies can be several meV off.", "Spins are parallel out to 2.88 Å, and opposed in all of the Co1–Co2 pairs at 3.53 Å and in none of the Co1–Co1 pairs at 3.90 Å.", "This is the lowest state found from 13 collinear starts. The list's distances and energies, per Co, are from rougher runs with fewer k-points, on the structure relaxed from parallel spins. With the two compared states relaxed and with the full k-points, this state lies 16.8 meV per Co below parallel spins. The list leaves out the state without moments, which lies at +0.4."]}}